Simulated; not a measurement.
{"formula": "Sr5Fe4MoO15", "space_group": "C2/m", "property": "band gap", "method": {"name": "HSE06, without phonons or spin–orbit coupling", "program": "dft", "known_error": "In our tests on 44 magnetic insulators of 3d metals, HSE06 missed the measured gap, mostly an edge of absorption, by 0.7 eV on average, and was usually too wide."}, "notes": ["Those differ slightly, which adds to the error of any difference between the runs, and can by itself fail a check.", "Whether the gap is direct is left open, since the calculated cell is nearly 5 copies of a smaller one, whose bands it folds together.", "HSE06 can hold up moments and open a false gap in a compound that is really a metal, as many with one d electron or a mixed valence are.", "The remaining notes are on the crystal's structure and ground state.", "r²SCAN+U can choose the wrong magnetic order, or give one to a crystal that really has none."], "caution": "The crystal's structure or ground state is in some doubt; see the notes after the results.", "structure": {"cell": {"a": 16.565, "b": 5.518, "c": 6.771, "beta": 105.74}, "sites": [["Sr", "2a", 0, 0, 0], ["Sr", "4i", 0.2039, 0, 0.8058], ["Sr", "4i", 0.3946, 0, 0.6026], ["Fe", "4i", 0.2032, 0, 0.2982], ["Fe", "4i", 0.3985, 0, 0.0901], ["Mo", "2c", 0, 0, 0.5], ["O", "2b", 0, 0.5, 0], ["O", "4f", 0.25, 0.25, 0.5], ["O", "4i", 0.0987, 0, 0.4086], ["O", "4i", 0.304, 0, 0.1988], ["O", "8j", 0.0469, 0.2447, 0.6961], ["O", "8j", 0.1495, 0.2461, 0.1025]], "relaxed_in": "r²SCAN+U (U = 2.5 eV on Fe and 2.7 eV on Mo)", "starting_structure": "a calculated one from the Materials Project"}, "values": {"band_gap_eV": 0.62, "gap_type": null, "least_direct_gap_eV": null, "sizes_of_the_largest_moments_within_atomic_spheres_μB": {"Fe": 3.92}}, "ground_state": {"method": "r²SCAN+U", "program": "dft", "energy_above_hull_meV_per_atom": 11, "band_gap_eV": 0.17, "magnetic_order": "ferrimagnetic", "kind_of_order_is_decided_in_this_method": false}, "notes_on_the_results": {"notes": ["The remaining notes are on the crystal's structure and ground state.", "The magnetic order is undecided, since the lowest states are too close to rank with confidence.", "In its magnetic order, a distortion shifts atoms by up to 0.08 Å, which is averaged out in the structure that is given."]}, "run_times": {"this_property": ["HSE06 single point with band energies, 3 runs (25 atoms, 36 k-points, spin-polarised): from 4.0 min (bands at 15 k-points) to 5.4 min (bands at 8 k-points) on 16 vCPUs (AMD EPYC), summing to 14 min.", "PBEsol+U single point, 6 runs (25 atoms, 9 k-points, spin-polarised): 20 to 25 s each on 4 vCPUs (AMD EPYC), summing to 2.3 min.", "PBEsol+U search for the lowest filling of the orbitals (25 atoms, 9 k-points, spin-polarised, light settings): 25 s on 4 vCPUs (AMD EPYC).", "HSE06 single point with band energies (25 atoms, 36 k-points, bands at 8 k-points, spin-polarised): 9.7 min on 16 vCPUs (AMD EPYC).", "Together these used 6.4 vCPU-hours."]}}